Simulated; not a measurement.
{"property": "adsorption energy", "adsorbate": "HF", "adsorbate_name": "hydrogen fluoride", "adsorbate_formula": "HF", "surface": "bare anatase TiO₂(101)", "series": ["Adsorption of the hydrides of C, N, O and F on bare anatase TiO₂(101), changing the element", "Adsorption of the hydrogen halides on bare anatase TiO₂(101), changing the halogen", "Adsorption of fluorinating gases on bare anatase TiO₂(101), changing the gas", "Adsorption of HF on bare oxides, changing the oxide", "Adsorption of HF on bare TiO₂ and SrTiO₃, changing the form and face"], "definition": "The energy of the slab with one adsorbate, less those of the relaxed clean slab and the free adsorbate, so that a negative one means binding. It has no zero-point, thermal or spin–orbit term.", "method": "Plane-wave PAW DFT, with a dipole correction and Gaussian smearing of 0.01 eV, extrapolated to none. r²SCAN+rVV10 relaxed the slabs at a cutoff of 570 eV with the Γ point. rev-vdW-DF2, RPBE-D3, HSE06-D3 and ωB97M-V are self-consistent single points on those structures, at 510 eV (570 for ωB97M-V). D3 is the dftd3 library's, with zero damping for RPBE and Becke–Johnson damping for HSE06. The free adsorbate is in a box, at Γ. The DFT code's cutoffs are the middle of a smooth edge, and its single points have its search for lower electronic states. The slab's runs have no spin, and that with the adsorbate was tested for a magnetic state.", "slab": "The slab was cut from the bulk crystal, with 4 corrugated layers, of which the lowest is held. Its back is bare and relaxed. Its cell has 96 O and 48 Ti, and one adsorbate on one side, which is 0.86 per nm².", "search": "The learned potential PET-MAD with D3 and another learned potential proposed poses from 208 starts and 44 further moves. DFT took a few steps in 10 trials, and went on to relax 4. The search was for the whole molecule, and didn't look for its reactions, whose products may lie much lower. Starts were put in contact, so a barrier may lie between the gas and a structure here.", "known_errors": "Against 25 measured energies of small molecules on bare MgO, TiO₂ and ZnO, r²SCAN+rVV10 passed our check. It missed them by 0.12 eV on average (20% of their mean), always binding too strongly, and changes between like cases by 0.08 eV (23%). The other methods' errors in the energies were 9% in rev-vdW-DF2, 17% in RPBE-D3, 24% in HSE06-D3 and 19% in ωB97M-V. None of those adsorbates had F, so this case counts as unchecked. In 76 adsorptions of molecules on silicon and, less often, its oxide and nitride, mostly weak ones, the mean differences from our values corrected to CCSD(T) were 8% (0.05 eV) for r²SCAN+rVV10, 10% for rev-vdW-DF2, 12% for ωB97M-V, 15% for RPBE-D3 and 17% for HSE06-D3. In 70 random cases, two searches that were at least as thorough as this one differed by over 0.05 eV in five (by up to 1.2 eV, or about 50%), and in a sixth only one of them found a minimum with the molecule whole. So a lower structure is missed in a few per cent or more. In 25 cases, 1.3 to 2 times the area moved the energy by 0.02 eV on average (1%), and 0.19 at most. In 27 cases on nine crystalline faces, a slab half as thick again moved it by 0.01 eV on average (1%) and 0.08 at most, but on rutile TiO₂(110) the thickness moved it by up to 0.3 eV (12%).", "adsorption_energy_eV": {"r²SCAN+rVV10": -0.7, "rev-vdW-DF2": -0.57, "RPBE-D3": -0.5, "HSE06-D3": -0.56, "ωB97M-V": -0.63}, "agreement": "The 5 functionals agree on the sign. They span 0.20 eV, or 29% of r²SCAN+rVV10's value.", "log10_of_the_desorption_rate_per_s": {"about": "Only an estimate, which takes the binding energy for the barrier. Its prefactor of 1e15 per second is assumed, and could be off by two or three powers of ten. Each 0.1 eV of error in the energy is about another, and r²SCAN+rVV10 mostly binds too strongly, so the true rate is probably higher, and may lie outside the range. A reaction may come first.", "150 °C": {"r²SCAN+rVV10": 7, "range_over_the_functionals": [7, 9]}, "300 °C": {"r²SCAN+rVV10": 9, "range_over_the_functionals": [9, 11]}}, "in_r²SCAN+rVV10": {"geometry": {"about": "A bond here is a distance within 0.4 Å of the sum of two covalent radii, or 0.3 Å with H.", "binding": "Its F is bonded to 1 Ti of the surface. It donates 1 hydrogen bond.", "bonds_to_the_surface": {"adsorbate F to surface Ti (which had bonds to 5 O)": {"ang": [2.38], "bond_index_ICOBI": [0.13]}}, "hydrogen_bonds_ang": [{"adsorbate F–H···O": 1.85}], "height_of_its_lowest_F_over_the_outermost_O_ang": 1.14, "its_most_changed_bonds_free_and_adsorbed_ang": {"F–H": [[0.921, 0.954]]}, "largest_move_in_the_slab_but_for_H_ang": {"O": 0.18}, "shortest_distance_to_its_periodic_images_ang": 9.46}, "parts_of_the_energy_eV": {"straining_the_slab": 0.2, "straining_the_adsorbate": 0.03, "joining_the_two_in_those_shapes": -0.93}, "rVV10's_term_within_the_whole_eV": -0.1, "bader_charges_e": {"net_on_the_adsorbate's_atoms": -0.02, "at_its_closest_bonds_before_and_after": {"adsorbate F": [-0.72, -0.76], "surface Ti (which had bonds to 5 O)": [2.29, 2.33]}}, "dipole_of_the_free_adsorbate_debye": 1.79, "shift_of_the_vacuum_level_on_adsorption_eV": 0.05, "vibrations": {"about": "Harmonic and unscaled. The slab is fixed but for atoms bonded to the adsorbate (unless 6.5 or more times as heavy as their partner), so some modes are partly the slab's. The zero-point change is with all of it fixed. The adsorbed list has only modes with over 12% of their kinetic energy on the adsorbate. Modes against the surface are rough, and those under 100 cm⁻¹ aren't listed.", "free_per_cm": [4092], "adsorbed_per_cm": [3401, 879, 620, 203, 137, 124], "change_of_zero_point_energy_on_adsorption_eV": 0.08}, "other_relaxed_structures": [{"binding": "Its F is bonded to 1 Ti of the surface. It donates 1 hydrogen bond.", "closest_bonds": ["adsorbate F to surface Ti (which had bonds to 5 O), 2.29 Å"], "energy_from_the_same_zero_eV": -0.57}], "structure": {"about": "In Å, from the slab's nearest atom, with z along the outward normal.", "cell_ang": [[11.325, 0.0, 0.0], [0.0, 10.247, 0.0], [0.0, 0.0, 30.0]], "adsorbate": ["F 1.53 2.01 1.16", "H 1.07 1.21 0.91"], "nearest_atoms_of_the_slab": ["O 0.00 0.00 0.00", "Ti 1.75 3.42 -0.75", "O 1.75 1.52 -1.52", "O -0.17 2.94 -0.71", "Ti -0.14 1.14 -1.50", "O 3.64 2.93 -0.63", "O 3.60 -0.06 -0.01", "O 1.73 5.04 0.07", "Ti 3.62 1.10 -1.43", "Ti -0.12 -1.65 -0.84", "O 1.75 -2.18 -0.63", "O -2.04 1.48 -1.41"]}}, "orbital_levels_from_the_vacuum_eV": {"about": "A thin slab's edges differ from a thick crystal's, and may be those of either face. An empty level within 1.2 eV of the vacuum is left out.", "r²SCAN+rVV10": {"clean_slab_over_the_whole_zone": {"highest_filled": -7.73, "lowest_empty": -4.96}, "free_adsorbate": {"highest_filled": -10.07}, "clean_slab_on_the_mesh": {"highest_filled": -7.85, "lowest_empty": -4.96}, "with_the_adsorbate_on_the_mesh": {"highest_filled": -7.89, "lowest_empty": -5.01, "shares_of_those_on_the_adsorbate": [0.0, 0.0]}}, "HSE06": {"clean_slab_over_the_whole_zone": {"highest_filled": -8.46, "lowest_empty": -4.55}, "free_adsorbate": {"highest_filled": -11.42}, "clean_slab_on_the_mesh": {"highest_filled": -8.58, "lowest_empty": -4.55}, "with_the_adsorbate_on_the_mesh": {"highest_filled": -8.62, "lowest_empty": -4.6, "shares_of_those_on_the_adsorbate": [0.0, 0.0]}}}, "runs_below": "They are those on the slab with its adsorbate, and any that ran out of memory. The references' had like inputs, and are left out with their warnings. The first steps were stopped after six on purpose, which the DFT code can call a failure.", "run_times": ["relaxations with a learned potential, and not DFT, 2 runs (146 atoms): 1 to 17 s each on one shared H100.", "anneals by molecular dynamics, and relaxations with a learned potential, and not DFT (146 atoms): 27 s on one shared H100.", "search for poses with the learned potential PET-MAD-S 1.6.0 and D3 (146 atoms): 1,196 s on 16 vCPUs (AMD EPYC).", "r²SCAN+rVV10 first steps from several poses in the DFT code, 3 runs (146 atoms): 154 to 275 s each on 8 vCPUs (AMD EPYC).", "r²SCAN+rVV10 relaxation, 2 runs (146 atoms): 79 to 113 s each on 8 vCPUs (AMD EPYC).", "r²SCAN+rVV10 forces at displaced structures, for vibrations, in the DFT code (146 atoms): 456 s on 8 vCPUs (AMD EPYC).", "r²SCAN+rVV10 single point, 2 runs (146 atoms): 147 to 218 s each on 8 vCPUs (AMD EPYC).", "rev-vdW-DF2 and RPBE single points (146 atoms): 32 s on 8 vCPUs (AMD EPYC).", "HSE06 single point (146 atoms): 22 s on one H200.", "ωB97M-V single point (146 atoms): 28 s on one H200."]}